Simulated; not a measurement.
{"formula": "MgPtCuZn", "space_group": "F-43m", "property": "orbital make-up of the electronic states", "method": {"name": "r²SCAN, with Löwdin's projections of the states", "program": "our DFT code", "known_error": "In our tests on 61 crystals, our DFT code and VASP agreed within 0.05 eV on a centre and 1 point on a share nine times in ten, but another choice of orbitals often changes a share by 10 to 60% of itself, and typically moves a centre by 0.1 eV, or by 0.3 for an early metal's d and 0.7 for a metal's p."}, "notes": ["Our DFT code projects the states on free atoms' orbitals, made orthogonal by Löwdin's method, and our own script averages over energy, so counts and shares are approximate.", "A shell's centre is the mean energy of the middle 80% of its filled states, over all its element's atoms, and its marks are the means around their 10% and 90% points. Its count includes its share of the bonds, so a formally empty shell has one too.", "In our tests against measurement (in arXiv:1505.05245 and arXiv:2007.11150), r²SCAN put the d states of Zn and Cd 1.6 to 3.2 eV too high.", "Energies are from the Fermi level, and states are counted down to −12 eV, or −17 for Zn 3d. A shell may have gaps between its marks, so its centre is a mean and needn't be a level. Weight in a distant band can pull a mark far out, and the centre too.", "Densities of states are of both spins, and are converged to about 5%, except beside narrow peaks and in dips. Those at the Fermi level are averaged over about 0.1 eV, so beside a steep edge they take in its tail.", "These states are calculated without spin–orbit coupling, which would split Pt 5d."], "caution": "Some of these results are doubtful; see the notes after them.", "structure": {"cell": {"a": 6.11}, "sites": [["Mg", "4a", 0, 0, 0], ["Pt", "4c", 0.25, 0.25, 0.25], ["Cu", "4d", 0.75, 0.75, 0.75], ["Zn", "4b", 0.5, 0.5, 0.5]], "relaxed_in": "r²SCAN", "starting_structure": "a calculated one from the Open Quantum Materials Database"}, "values": {"filled_shells": {"Pt 5d": {"electrons_per_atom": 9.4, "centre_eV": -3.49, "lower_mark_eV": -5.3, "upper_mark_eV": -2.1}, "Cu 3d": {"electrons_per_atom": 9.8, "centre_eV": -3.1, "lower_mark_eV": -4.2, "upper_mark_eV": -2.3}, "Zn 3d": {"electrons_per_atom": 10.0, "centre_eV": -7.45, "lower_mark_eV": -7.6, "upper_mark_eV": -6.8}}, "states_at_the_fermi_level_per_eV_per_atom": 0.3, "mean_states_per_eV_per_atom_in_ranges_from_the_fermi_level": {"−1.5 to 0 eV": 0.31, "−0.3 to 0 eV": 0.31, "0 to 0.3 eV": 0.29, "0 to 1.5 eV": 0.26}, "shares_at_the_fermi_level_percent": {"Pt 5d": 18, "Cu 3d": 7, "Zn 3d": 1, "the rest": 75}, "states_at_the_fermi_level_per_eV_per_atom_of_its_element": {"Pt 5d": 0.22, "Cu 3d": 0.078, "Zn 3d": 0.007}}, "ground_state": {"method": "r²SCAN", "program": "our DFT code", "energy_above_hull_meV_per_atom": 61, "magnetic_order": "none"}, "notes_on_the_results": {"notes": ["Within 1.5 eV of the Fermi level the density of states, per eV and atom and averaged over about 0.1 eV, is highest (0.35) at −1.05 eV. Within 1.5 eV of the Fermi level it is lowest (0.22) at the upper end of that range.", "The rest of the states lies in shells that aren't named, such as most elements' outer s, or in no orbital, as between the atoms. At the Fermi level it is so large that the named shells are a poor description. Most metals' empty p shells aren't projected on, so their neighbours' counts and shares take in part of that weight."]}, "run_times": {"this_property": ["Our DFT code, r²SCAN single point with density of states (4 atoms, 10×10×10 k-mesh, 19×19×19 k-mesh for the density of states): 15 s on 4 vCPUs (AMD EPYC)."]}}